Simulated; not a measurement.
{"material": "amorphous SiO₂/largely crystalline HfO₂ with an oxide layer of 75% Ba and 25% Ti", "family": "dipole layers between amorphous silica and largely crystalline hafnia", "design": {"dopant": "Ba", "codopant": "Ti", "share": 25}, "added_cations_1e14_per_cm2": {"Ba": 5.44, "Ti": 1.81}, "method": "Learned potentials made this structure. NEP89 quenched the two films, and PET-MAD relaxed them, and then, with every mass set to 25 u, melted the middle of the stack at 5000 K, held it at 3200 K for 4.5 ps, cooled it to 1400 K in 9 ps and then to 100 K, and relaxed it. r²SCAN at 500 eV (PAW, Γ point, dipole correction) then relaxed it for up to 12 steps, towards 0.12 eV/Å. Atoms tagged 0 stayed where the potentials put them, and those tagged 2 moved as one body. The undoped stacks' and crystalline oxides' values were calculated beforehand in the DFT code, with the same PAW files. A threshold shift is the vacuum step of a blank, which is the same stack with a layer of HfO₂, less this stack's.", "check_against_measurements": "This method missed its check: for six elements, differences between mean shifts were 0.32 V off, where 0.25 was allowed and predicting no change gives 0.44. That supports a large change's direction, and not its size. The other quantities are unchecked. No measured shift was compared for Ba. Measured with Ti alone, in other stacks: about +0.25 V for 1 nm of its oxide (Maeng et al., Applied Physics Letters 96, 082905, 2010).", "limits": "There is no silicon channel, gate metal or fixed charge, and the layer was put at the interface by hand. The potentials have no explicit long-range electrostatics. PET-MAD's energies favour large dipoles more than r²SCAN's do, so it probably exaggerates differences between layers. The slab's free faces can set its gap. The melt's height is fixed by an assumed volume for each oxide, which the added thickness mostly repeats.", "note": "This is one small glass. Its step scatters from glass to glass by 0.6 to 1.2 V, depending on the layer, so only the mean of many is a prediction. A state's shares are as the DFT code divides it among the atoms, and another division would give other shares.", "zero_of_the_shifts": "The blank only adds HfO₂ to HfO₂, which should shift nothing, yet its vacuum step lies 0.26 ± 0.05 V from that of the stack with no layer, for an unknown cause. So the zero of these shifts is unsure by about that much, and those from the blank were mostly more negative than the measured ones.", "threshold_shift_of_all_cells_V": {"mean": -1.033, "standard_error": 0.081, "cells": 127, "mean_from_the_stack_with_no_layer": -0.768}, "r2SCAN": {"vacuum_step_hafnia_less_silica_eV": -0.552, "slab_gap_eV": 3.882, "highest_filled_state_shares": {"Si": 0.0, "O": 0.93, "Hf": 0.02, "Ti": 0.01, "Ba": 0.03}, "lowest_empty_state_shares": {"Si": 0.02, "O": 0.22, "Hf": 0.0, "Ti": 0.73, "Ba": 0.02}, "threshold_shift_V": -1.049, "largest_force_left_eV_per_angstrom": 0.108, "dopants": {"Ba": {"effective_coordination_number": 5.29, "oxygen_bond_angstrom": 2.674, "share_of_its_oxygens_on_Si": 0.46, "share_of_its_oxygens_on_Hf": 0.58}, "Ti": {"effective_coordination_number": 4.29, "oxygen_bond_angstrom": 1.866, "share_of_its_oxygens_on_Si": 0.4, "share_of_its_oxygens_on_Hf": 0.4}}, "Si_O_Si_bridges": 43, "oxygens_on_one_Si": 10, "O_O_bonds": 0}, "structure_from_the_learned_potentials": {"cell_angstrom": [10.5, 10.5, 30.0], "elements": "Si Si Si Si O Si O O O O O O O O Si O Si O O O O Si Si O Si O Si Si O Si O Si O O Si O O Si Si O Si O O O Si O Si O O O O O O O O Si O O O Si O O O O O O Si O O O Si O O O O Hf Hf Hf O O Hf O Hf O Hf O O Hf O O Hf Hf O O Hf Hf O O Hf Hf O O O O Hf O O Hf O Hf O O Hf O O O O O O O Hf O O O O Hf Hf O O O O O Hf Hf O O O O O O O O Hf Hf O Ti Ba O O O O Ba Ti Ba Ba O Ba O O O Ba O", "tags": "101101010100101010011001100100000010100100011100110111110010110101011110122222222111122111122121111111221112212121212212111211212211122212122222111111111111111111", "positions_angstrom": [[6.083, 9.682, 16.172], [0.029, 0.477, 6.481], [5.301, 1.443, 11.143], [1.322, 0.978, 10.072], [0.359, 4.674, 5.842], [9.457, 2.482, 11.166], [9.82, 3.483, 7.864], [8.998, 1.195, 12.051], [0.684, 6.24, 8.052], [7.92, 9.278, 12.713], [0.181, 1.954, 5.83], [3.672, 9.9, 8.133], [10.206, 7.349, 10.441], [10.15, 7.222, 5.853], [4.762, 3.87, 9.72], [7.643, 7.976, 5.931], [10.35, 6.071, 9.443], [6.54, 6.491, 7.729], [8.519, 3.264, 5.561], [5.028, 0.37, 9.962], [2.842, 9.499, 13.657], [5.299, 6.483, 8.741], [2.772, 0.63, 7.532], [4.443, 4.61, 12.86], [7.982, 10.468, 11.631], [7.267, 3.893, 7.783], [9.726, 9.904, 9.002], [3.472, 3.577, 12.145], [4.418, 3.445, 8.232], [9.18, 8.419, 6.358], [9.658, 9.838, 5.682], [4.358, 3.107, 6.662], [4.987, 6.878, 5.65], [2.139, 1.494, 8.76], [0.558, 4.627, 12.012], [1.559, 10.446, 6.69], [6.228, 8.849, 14.748], [0.732, 6.16, 6.422], [6.57, 6.749, 6.141], [5.214, 8.034, 9.355], [3.713, 6.039, 6.313], [9.44, 8.628, 7.977], [3.912, 6.239, 7.917], [5.786, 2.825, 10.409], [4.336, 9.438, 9.553], [2.002, 7.414, 11.818], [8.556, 4.02, 8.738], [9.779, 0.637, 7.926], [6.566, 0.757, 11.872], [0.064, 6.01, 12.755], [2.232, 6.563, 5.92], [0.206, 2.113, 10.258], [5.442, 5.362, 9.883], [0.204, 8.903, 12.578], [8.403, 3.164, 10.123], [0.408, 7.424, 11.942], [7.074, 5.351, 5.49], [8.817, 5.601, 9.061], [9.797, 3.612, 12.288], [9.993, 3.36, 6.253], [0.582, 4.947, 10.404], [3.471, 9.1, 10.841], [3.708, 4.437, 5.965], [0.658, 9.988, 9.74], [3.584, 1.677, 6.573], [1.895, 3.882, 12.571], [7.146, 3.866, 6.159], [3.379, 3.855, 10.532], [8.699, 7.835, 14.796], [8.495, 10.051, 10.117], [7.449, 8.116, 13.857], [5.812, 2.971, 5.928], [0.81, 2.769, 20.614], [0.781, 6.627, 24.457], [7.785, 6.626, 24.45], [4.284, 0.008, 22.979], [6.034, 2.672, 24.08], [7.784, 0.009, 22.981], [6.034, 4.143, 22.687], [9.536, 6.671, 22.494], [9.533, 2.672, 24.086], [2.613, 10.375, 18.842], [4.516, 9.525, 19.128], [7.84, 2.895, 20.5], [0.642, 9.493, 18.923], [6.035, 6.67, 22.494], [9.534, 4.143, 22.696], [6.809, 2.417, 16.425], [9.205, 8.232, 19.163], [4.264, 5.484, 20.894], [7.795, 9.703, 18.986], [7.784, 5.257, 22.977], [7.78, 3.82, 24.507], [0.774, 5.416, 20.865], [0.784, 5.259, 22.982], [7.848, 4.267, 18.895], [6.04, 0.367, 18.881], [4.016, 7.698, 19.693], [0.869, 4.062, 18.978], [2.559, 1.574, 20.261], [2.225, 5.555, 18.683], [5.69, 3.636, 15.534], [2.53, 1.423, 22.497], [2.533, 9.396, 22.696], [9.592, 1.634, 20.383], [7.854, 0.278, 20.812], [0.75, 0.236, 20.784], [0.782, 0.01, 22.983], [6.036, 1.42, 22.497], [5.888, 6.606, 20.325], [2.53, 6.674, 22.499], [8.538, 2.019, 15.483], [4.284, 5.258, 22.978], [9.656, 2.815, 18.61], [4.286, 6.624, 24.452], [4.298, 0.146, 20.85], [9.533, 9.394, 22.691], [4.285, 3.817, 24.505], [7.511, 9.584, 16.967], [6.035, 9.392, 22.69], [6.052, 1.78, 20.333], [6.4, 2.81, 18.398], [7.815, 5.794, 20.795], [0.783, 1.377, 24.457], [6.268, 5.541, 18.723], [9.695, 6.732, 20.399], [2.534, 2.671, 24.082], [2.274, 2.667, 18.557], [7.782, 9.068, 24.507], [0.781, 9.069, 24.508], [1.017, 7.902, 20.141], [8.182, 4.073, 16.92], [2.534, 6.537, 20.361], [2.532, 7.922, 24.084], [4.284, 9.066, 24.506], [0.784, 3.82, 24.51], [4.298, 2.651, 20.288], [7.784, 1.377, 24.456], [0.761, 8.974, 17.054], [4.283, 1.375, 24.451], [2.534, 4.144, 22.693], [9.533, 1.423, 22.5], [6.034, 7.92, 24.08], [9.533, 7.921, 24.08], [4.818, 9.167, 17.09], [2.084, 9.447, 12.125], [6.949, 4.308, 13.429], [9.546, 0.29, 18.795], [4.19, 2.039, 12.216], [1.99, 0.73, 11.495], [6.396, 8.443, 19.739], [9.698, 10.236, 14.949], [9.921, 2.782, 16.674], [4.394, 7.193, 12.58], [10.019, 6.63, 16.534], [0.549, 1.489, 16.239], [4.209, 4.225, 17.741], [6.843, 6.835, 13.126], [9.618, 5.448, 18.889], [0.527, 4.21, 16.83], [2.79, 0.214, 16.007], [5.737, 0.741, 15.867]]}, "structure_after_r2SCAN": {"cell_angstrom": [10.5, 10.5, 30.0], "elements": "Si Si Si Si O Si O O O O O O O O Si O Si O O O O Si Si O Si O Si Si O Si O Si O O Si O O Si Si O Si O O O Si O Si O O O O O O O O Si O O O Si O O O O O O Si O O O Si O O O O Hf Hf Hf O O Hf O Hf O Hf O O Hf O O Hf Hf O O Hf Hf O O Hf Hf O O O O Hf O O Hf O Hf O O Hf O O O O O O O Hf O O O O Hf Hf O O O O O Hf Hf O O O O O O O O Hf Hf O Ti Ba O O O O Ba Ti Ba Ba O Ba O O O Ba O", "tags": "101101010100101010011001100100000010100100011100110111110010110101011110122222222111122111122121111111221112212121212212111211212211122212122222111111111111111111", "positions_angstrom": [[6.589, 9.468, 15.872], [0.029, 0.477, 6.481], [5.366, 1.417, 11.073], [1.332, 0.966, 10.068], [0.359, 4.674, 5.842], [9.495, 2.497, 11.145], [9.82, 3.483, 7.864], [8.99, 1.231, 11.999], [0.684, 6.24, 8.052], [8.15, 9.232, 12.57], [0.181, 1.954, 5.83], [3.672, 9.9, 8.133], [10.287, 7.304, 10.442], [10.15, 7.222, 5.853], [4.796, 3.868, 9.709], [7.643, 7.976, 5.931], [10.367, 6.036, 9.435], [6.54, 6.491, 7.729], [8.519, 3.264, 5.561], [5.167, 0.447, 9.783], [3.007, 9.428, 13.638], [5.299, 6.483, 8.741], [2.772, 0.63, 7.532], [4.44, 4.582, 12.866], [8.029, 10.472, 11.586], [7.267, 3.893, 7.783], [9.726, 9.904, 9.002], [3.522, 3.525, 12.124], [4.418, 3.445, 8.232], [9.18, 8.419, 6.358], [9.658, 9.838, 5.682], [4.358, 3.107, 6.662], [4.987, 6.878, 5.65], [2.139, 1.494, 8.76], [0.671, 4.57, 11.958], [1.559, 10.446, 6.69], [6.542, 8.56, 14.498], [0.732, 6.16, 6.422], [6.57, 6.749, 6.141], [5.249, 8.048, 9.291], [3.713, 6.039, 6.313], [9.44, 8.628, 7.977], [3.912, 6.239, 7.917], [5.846, 2.848, 10.413], [4.455, 9.481, 9.512], [2.226, 7.447, 11.59], [8.556, 4.02, 8.738], [9.779, 0.637, 7.926], [6.571, 0.666, 11.838], [0.398, 5.99, 12.72], [2.232, 6.563, 5.92], [0.231, 2.115, 10.24], [5.474, 5.354, 9.867], [0.443, 8.84, 12.52], [8.418, 3.178, 10.127], [0.645, 7.388, 11.848], [7.074, 5.351, 5.49], [8.817, 5.601, 9.061], [9.851, 3.638, 12.253], [9.993, 3.36, 6.253], [0.626, 4.893, 10.352], [3.776, 9.246, 10.937], [3.708, 4.437, 5.965], [0.665, 9.984, 9.725], [3.584, 1.677, 6.573], [1.933, 3.722, 12.524], [7.146, 3.866, 6.159], [3.42, 3.841, 10.521], [9.025, 7.52, 14.382], [8.489, 10.086, 10.058], [7.748, 7.917, 13.537], [5.812, 2.971, 5.928], [1.453, 2.537, 20.154], [1.44, 6.406, 24.039], [8.444, 6.406, 24.032], [4.944, -0.213, 22.562], [6.693, 2.452, 23.662], [8.443, -0.211, 22.563], [6.693, 3.922, 22.269], [10.195, 6.451, 22.076], [10.192, 2.452, 23.669], [3.226, 10.148, 18.488], [5.142, 9.298, 18.787], [8.492, 2.674, 20.098], [1.249, 9.243, 18.553], [6.694, 6.45, 22.076], [10.194, 3.923, 22.278], [7.405, 2.259, 16.03], [9.83, 8.018, 18.821], [4.923, 5.242, 20.464], [8.416, 9.475, 18.612], [8.444, 5.037, 22.559], [8.439, 3.6, 24.089], [1.427, 5.166, 20.447], [1.443, 5.039, 22.565], [8.49, 4.066, 18.514], [6.672, 0.152, 18.48], [4.659, 7.459, 19.314], [1.51, 3.828, 18.516], [3.196, 1.354, 19.842], [2.856, 5.324, 18.265], [6.212, 3.425, 15.148], [3.19, 1.203, 22.08], [3.192, 9.175, 22.278], [10.226, 1.408, 19.962], [8.497, 0.058, 20.402], [1.374, 0.009, 20.377], [1.441, -0.21, 22.565], [6.695, 1.2, 22.079], [6.535, 6.392, 19.926], [3.189, 6.454, 22.081], [9.108, 1.791, 15.121], [4.943, 5.038, 22.56], [10.262, 2.601, 18.181], [4.945, 6.404, 24.035], [4.947, -0.044, 20.454], [10.192, 9.174, 22.273], [4.944, 3.597, 24.088], [8.038, 9.26, 16.603], [6.694, 9.172, 22.272], [6.689, 1.569, 19.927], [7.031, 2.615, 18.009], [8.469, 5.545, 20.378], [1.442, 1.157, 24.04], [6.938, 5.369, 18.307], [10.36, 6.487, 19.992], [3.193, 2.451, 23.665], [2.926, 2.422, 18.092], [8.442, 8.848, 24.09], [1.44, 8.849, 24.09], [1.667, 7.646, 19.737], [8.777, 3.907, 16.507], [3.18, 6.284, 19.955], [3.192, 7.702, 23.666], [4.944, 8.846, 24.089], [1.443, 3.6, 24.092], [4.928, 2.435, 19.861], [8.443, 1.157, 24.039], [1.333, 8.719, 16.699], [4.942, 1.155, 24.034], [3.193, 3.924, 22.276], [10.192, 1.203, 22.082], [6.693, 7.7, 23.662], [10.192, 7.701, 23.662], [5.31, 8.999, 16.767], [2.279, 9.444, 12.086], [7.042, 4.247, 12.952], [10.164, 0.062, 18.364], [4.245, 1.988, 12.148], [2.012, 0.718, 11.482], [7.011, 8.242, 19.373], [10.172, 9.948, 14.833], [10.487, 2.602, 16.246], [4.531, 7.218, 12.798], [10.491, 6.366, 16.089], [1.098, 1.293, 15.86], [4.872, 4.079, 17.401], [7.043, 6.76, 12.685], [10.269, 5.226, 18.467], [1.134, 4.016, 16.394], [3.404, 0.338, 15.839], [6.369, 0.539, 15.54]]}, "run_times": ["melt and quench of 2 cells with the learned potential PET-MAD, 64 runs (162 atoms): 2,388 to 5,431 s each on 4 vCPUs (AMD EPYC, Intel Xeon).", "r²SCAN relaxation, 127 runs (162 atoms): 102 to 823 s each on 16 vCPUs (AMD EPYC, Intel Xeon).", "HSE06 single point, 4 runs (162 atoms): 502 to 1,070 s each on 16 vCPUs (AMD EPYC, Intel Xeon)."]}